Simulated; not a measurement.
{"formula": "Ga3AlP4", "space_group": "P-43m", "property": "point defect", "of": {"defect": "Mg on Ga's site"}, "method": {"name": "r²SCAN supercell at one k-point, searched from several starting structures in PBEsol, corrected for its size, and set against HSE06's band edges, with the energies of the states that are stable or nearly so from a larger supercell of 96 atoms", "program": "VASP 6.6.1, with our DFT code for the band edges and the permittivity, and pydefect 0.10.1 for the correction", "known_error": "Twenty-four acceptors' levels were 0.26 eV from measured ones on average, and mostly too deep; formation energies were 0.5 eV off for Schottky and Frenkel pairs, nearly all in halides, and a like calculation of neutral oxygen vacancies was 0.8 eV off; those tests had no larger supercell, with which 21 acceptors' error fell from 0.22 to 0.16 eV."}, "notes": ["Only the nearest neighbours are listed, so longer bonds may be left out.", "The remaining notes are on the crystal's structure and ground state.", "The gap in r²SCAN is typically 20 to 30% too narrow, by our tests."], "caution": "Some of these results are doubtful; see the notes after them.", "structure": {"cell": {"a": 5.46}, "sites": [["Ga", "3c", 0, 0.5, 0.5], ["Al", "1a", 0, 0, 0], ["P", "4e", 0.25, 0.25, 0.25]], "relaxed_in": "r²SCAN", "starting_structure": "an ordered model of a disordered alloy, made by putting other elements into a structure from the Materials Project or the Crystallography Open Database and relaxing it with the learned potential PET-OMat"}, "values": {"host_band_gap_eV": 2.29, "stable_charges": [0, -1], "transition_levels": [{"charges": "0/-1", "above_valence_band_eV": 0.08, "below_conduction_band_eV": 2.22, "kind": "shallow acceptor"}], "formation_energy_with_fermi_level_at_valence_band_top_eV": {"0": 1.57, "-1": 1.65}, "formation_energy_with_fermi_level_in_mid_gap_eV": 0.5, "growth_for_these_energies": {"favours_the_defect": "most", "chemical_potentials_from_elements_at_0_K_eV": {"Mg": -1.25, "Ga": -0.86}, "in_equilibrium_with": ["solid AlP from the Materials Project", "solid Mg₃P₂ from the Materials Project", "solid MgP₄ from the Materials Project"]}}, "ground_state": {"method": "r²SCAN", "program": "our DFT code", "energy_above_hull_meV_per_atom": 3, "magnetic_order": "none"}, "notes_on_the_results": {"notes": ["Charges from +3 to −1 were calculated, in a supercell of 48 atoms whose images lie 9.5 Å apart. There, at one mean-value k-point, away from Γ, VASP relaxed 15 defect structures with PBEsol, and then, with r²SCAN, the best at each charge that the defect held. A relaxation stops, often at its first step in the second functional, once it is predicted to gain under 4 meV more in the first or 8 meV in the second, and that gain is counted. One that runs out of steps may have up to 50 meV left. The size correction (after Kumagai and Oba) uses a static permittivity of 10.9.", "Aligned by the mean electrostatic potential, HSE06's valence-band top lies 0.27 eV below r²SCAN's, and its conduction-band bottom 0.13 eV above r²SCAN's, whose gap is 1.89 eV with the supercell's settings. Unless it is said below, a deep level stays put while those edges move, so its depth changes by that edge's shift.", "With r²SCAN, VASP also relaxed the states that are stable or nearly so in a larger supercell, of 96 atoms whose images lie 13.4 Å apart, and corrected them likewise. That changed their energies by +0.02 eV at −1. The results include those changes, while the structures and any other state's energy are the first cell's. Counting from the valence-band top, the first cell alone gave (0/−1) shallow, about 0.076 eV from the valence-band top by a hydrogen-like model.", "The level (0/−1) is shallow: no deeper state of its hole was found by a search that began in PBEsol, and a hydrogen-like model with a calculated band mass of 0.67 free-electron masses binds it by roughly 0.076 eV.", "At a charge of −1, it has 4 P at 2.46 Å, where Ga had 4 P at 2.36 Å.", "These energies put the crystal 3 meV per atom above its competing phases of other formulas, which is within the functional's error, so it is taken as level with them, which narrows the chemical potentials' range or fixes them.", "With the Fermi level at the valence-band top, the formation energy is 3.62 eV at a charge of +2 and 2.86 eV at +1. By these runs those charges are never stable, and in a larger cell the defect may not keep them.", "With the Fermi level less than 0.65 eV below the conduction-band bottom its energy is below zero, so it would form until it had pushed the Fermi level back."]}, "run_times": {"this_property": ["Our DFT code, r²SCAN single point (8 atoms, 54 k-points): 4 s on 4 vCPUs (AMD EPYC).", "Our DFT code, HSE06 single point with band energies (8 atoms, 54 k-points, bands at 2 k-points): 17 s on 16 vCPUs (AMD EPYC).", "Our DFT code, r²SCAN single point with band energies (8 atoms, 108 k-points, bands at 4 k-points): 5 s on 4 vCPUs (AMD EPYC).", "Our DFT code, r²SCAN DFPT Γ-point phonons, permittivity and Born charges with their ground state (8 atoms, 5×5×5 k-mesh, 5×5×5 k-mesh for the density and further k-points of its own for the field's response): 19 s on 16 vCPUs (AMD EPYC).", "pydefect, finite-size charge corrections, 16 runs: 2 to 3 s each on 4 vCPUs (AMD EPYC), summing to 42 s.", "Its runs, timed or not, include those on the perfect crystal, and any on an element, but not those behind its hull of competing phases."]}}